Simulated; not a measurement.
{"material": "amorphous SiO₂/largely crystalline HfO₂ with an oxide layer of 75% Ti and 25% Lu", "family": "dipole layers between amorphous silica and largely crystalline hafnia", "design": {"dopant": "Ti", "codopant": "Lu", "share": 25}, "added_cations_1e14_per_cm2": {"Lu": 1.81, "Ti": 5.44}, "method": "Learned potentials made this structure. NEP89 quenched the two films, and PET-MAD relaxed them, and then, with every mass set to 25 u, melted the middle of the stack at 5000 K, held it at 3200 K for 4.5 ps, cooled it to 1400 K in 9 ps and then to 100 K, and relaxed it. r²SCAN at 500 eV (PAW, Γ point, dipole correction) then relaxed it for up to 12 steps, towards 0.12 eV/Å. Atoms tagged 0 stayed where the potentials put them, and those tagged 2 moved as one body. The undoped stacks' and crystalline oxides' values were calculated beforehand in the DFT code, with the same PAW files. A threshold shift is the vacuum step of a blank, which is the same stack with a layer of HfO₂, less this stack's.", "check_against_measurements": "This method missed its check: for six elements, differences between mean shifts were 0.32 V off, where 0.25 was allowed and predicting no change gives 0.44. That supports a large change's direction, and not its size. The other quantities are unchecked. No measured shift was compared for Lu. Measured with Ti alone, in other stacks: about +0.25 V for 1 nm of its oxide (Maeng et al., Applied Physics Letters 96, 082905, 2010).", "limits": "There is no silicon channel, gate metal or fixed charge, and the layer was put at the interface by hand. The potentials have no explicit long-range electrostatics. PET-MAD's energies favour large dipoles more than r²SCAN's do, so it probably exaggerates differences between layers. The slab's free faces can set its gap. The melt's height is fixed by an assumed volume for each oxide, which the added thickness mostly repeats.", "note": "This is one small glass. Its step scatters from glass to glass by 0.6 to 1.2 V, depending on the layer, so only the mean of many is a prediction. A state's shares are as the DFT code divides it among the atoms, and another division would give other shares.", "zero_of_the_shifts": "The blank only adds HfO₂ to HfO₂, which should shift nothing, yet its vacuum step lies 0.26 ± 0.05 V from that of the stack with no layer, for an unknown cause. So the zero of these shifts is unsure by about that much, and those from the blank were mostly more negative than the measured ones. This layer's mean shift is negative from the blank and positive from the stack with no layer, so the calculation doesn't show which way it moves a threshold.", "threshold_shift_of_all_cells_V": {"mean": -0.099, "standard_error": 0.064, "cells": 126, "mean_from_the_stack_with_no_layer": 0.167}, "r2SCAN": {"vacuum_step_hafnia_less_silica_eV": -0.895, "slab_gap_eV": 3.565, "highest_filled_state_shares": {"O": 0.93, "Si": 0.0, "Hf": 0.04, "Ti": 0.02, "Lu": 0.01}, "lowest_empty_state_shares": {"O": 0.2, "Si": 0.01, "Hf": 0.03, "Ti": 0.77, "Lu": 0.0}, "threshold_shift_V": -0.654, "largest_force_left_eV_per_angstrom": 0.103, "dopants": {"Lu": {"effective_coordination_number": 4.13, "oxygen_bond_angstrom": 2.173, "share_of_its_oxygens_on_Si": 0.56, "share_of_its_oxygens_on_Hf": 0.44}, "Ti": {"effective_coordination_number": 4.49, "oxygen_bond_angstrom": 1.879, "share_of_its_oxygens_on_Si": 0.31, "share_of_its_oxygens_on_Hf": 0.73}}, "Si_O_Si_bridges": 40, "oxygens_on_one_Si": 17, "O_O_bonds": 0}, "structure_from_the_learned_potentials": {"cell_angstrom": [10.5, 10.5, 29.0], "elements": "O O Si O O O O O O O Si O O O Si Si O O Si Si O O Si Si O O Si O Si Si O Si Si Si Si Si O Si Si O Si O Si O O O O O Si O O O O O O Si O O O O O O O Si O O Si O O O O O Hf O O Hf O O O O O Hf Hf Hf O Hf O O O O Hf O O O Hf O O Hf Hf O O O O O O O Hf O O O Hf Hf Hf O O O O O O O O Hf O O O Hf Hf Hf O Hf O Hf O O Hf O O O O Hf Hf Hf O O Ti O O O Ti Ti O Ti O Ti O O O O Lu O Lu Ti O O O O O", "tags": "01011101001011010000100101111100011100000000010100001111011111011111100021121221221111222221221111221121121221112112212122112112122221121122122111111111111111111111111", "positions_angstrom": [[8.918, 8.432, 8.402], [1.951, 9.081, 12.517], [9.775, 1.052, 7.169], [7.949, 10.067, 10.14], [9.765, 8.161, 10.938], [5.785, 0.715, 11.12], [4.837, 8.443, 8.0], [0.189, 6.493, 14.255], [6.283, 1.078, 8.616], [0.777, 1.049, 6.581], [6.45, 7.457, 12.026], [5.702, 6.305, 5.572], [0.81, 0.431, 11.173], [4.694, 6.796, 9.962], [7.134, 6.383, 6.444], [1.848, 0.183, 12.453], [3.78, 4.45, 5.317], [2.109, 9.531, 5.456], [1.842, 8.138, 6.298], [5.511, 2.351, 7.97], [6.086, 5.925, 12.471], [2.535, 3.349, 7.271], [4.111, 5.93, 5.968], [7.906, 3.781, 10.382], [6.579, 3.515, 7.748], [2.054, 8.05, 15.289], [0.484, 1.47, 9.988], [3.853, 4.727, 11.709], [0.514, 7.612, 15.402], [8.516, 8.541, 10.004], [4.159, 5.885, 7.592], [8.142, 3.76, 7.47], [2.794, 3.078, 8.84], [10.339, 3.976, 11.848], [2.535, 5.258, 10.975], [3.37, 4.367, 19.891], [8.94, 2.442, 6.869], [2.239, 0.499, 6.154], [9.228, 8.556, 6.812], [8.087, 7.658, 6.042], [5.133, 6.892, 8.435], [8.111, 5.044, 6.445], [3.501, 2.99, 6.006], [4.367, 2.756, 9.039], [4.866, 2.257, 6.496], [0.082, 2.847, 10.738], [2.849, 6.98, 5.649], [6.374, 4.306, 10.541], [3.508, 9.333, 8.33], [3.264, 0.193, 7.436], [6.653, 6.576, 7.986], [2.259, 8.384, 7.867], [7.246, 7.631, 10.601], [2.56, 6.937, 11.107], [1.02, 5.171, 11.658], [3.883, 7.946, 10.837], [0.204, 7.961, 6.354], [2.397, 4.469, 9.593], [7.86, 2.162, 10.519], [5.579, 3.188, 12.797], [4.971, 8.232, 11.988], [3.286, 0.964, 12.305], [8.663, 4.085, 8.981], [6.999, 0.851, 10.082], [3.474, 9.271, 9.973], [8.841, 4.519, 11.504], [5.478, 4.533, 11.898], [1.904, 1.834, 9.299], [1.732, 4.963, 20.072], [9.102, 10.183, 6.56], [2.8, 1.732, 5.224], [9.939, 0.973, 8.788], [10.208, 8.1, 23.35], [4.917, 0.088, 20.099], [8.315, 2.917, 20.122], [6.708, 2.852, 23.352], [3.819, 2.849, 19.572], [1.461, 4.145, 23.724], [3.208, 1.377, 21.962], [7.841, 10.008, 15.49], [10.206, 9.351, 21.766], [3.208, 2.851, 23.35], [5.798, 10.445, 15.813], [1.483, 6.224, 18.268], [8.818, 4.438, 15.832], [8.544, 6.564, 17.865], [8.458, 1.706, 23.776], [3.208, 6.628, 21.964], [6.709, 6.627, 21.964], [8.456, 9.395, 23.724], [8.458, 5.514, 22.251], [8.738, 8.042, 19.258], [10.209, 6.629, 21.96], [1.457, 1.704, 23.774], [8.367, 1.454, 18.676], [5.511, 1.781, 16.426], [10.155, 5.293, 18.456], [10.265, 9.337, 19.652], [3.208, 8.101, 23.351], [4.957, 1.705, 23.776], [0.077, 7.266, 16.944], [7.12, 5.056, 17.899], [10.207, 1.378, 21.964], [3.5, 10.282, 17.996], [1.604, 5.068, 16.442], [4.958, 6.955, 23.776], [4.86, 6.933, 17.521], [6.707, 9.35, 21.768], [10.207, 4.102, 21.77], [6.552, 10.459, 18.043], [6.613, 9.082, 19.494], [9.864, 0.446, 16.066], [6.709, 8.1, 23.351], [4.804, 8.003, 19.514], [1.473, 10.414, 20.134], [4.954, 4.145, 23.725], [8.454, 4.147, 23.726], [6.464, 2.589, 18.556], [6.708, 1.378, 21.964], [3.327, 5.171, 18.319], [8.46, 6.954, 23.776], [4.958, 0.264, 22.251], [2.946, 7.746, 17.743], [1.244, 7.893, 19.539], [3.208, 4.101, 21.766], [4.644, 1.468, 18.395], [6.763, 4.223, 19.719], [1.456, 0.265, 22.249], [6.672, 7.552, 18.092], [4.958, 5.515, 22.252], [4.957, 9.395, 23.724], [8.456, 0.266, 22.251], [6.707, 4.1, 21.768], [4.861, 5.091, 16.296], [3.096, 9.133, 19.602], [1.456, 9.395, 23.722], [8.409, 10.491, 20.141], [8.383, 5.382, 20.151], [3.208, 9.349, 21.767], [10.208, 2.851, 23.352], [0.102, 4.189, 15.243], [1.457, 5.515, 22.252], [1.456, 6.954, 23.776], [1.376, 10.446, 16.398], [8.239, 8.392, 14.764], [8.057, 7.158, 15.95], [3.131, 2.426, 17.106], [10.258, 2.511, 18.841], [3.26, 4.102, 16.398], [5.045, 1.374, 12.611], [0.386, 2.237, 15.831], [9.928, 3.935, 19.782], [3.646, 0.196, 15.323], [2.182, 1.55, 15.348], [10.073, 8.93, 14.917], [4.89, 8.56, 16.249], [2.664, 3.271, 14.81], [9.714, 10.405, 17.945], [0.675, 7.497, 12.251], [1.266, 0.825, 13.843], [6.962, 3.516, 16.416], [2.898, 9.332, 16.338], [5.863, 0.488, 13.896], [8.404, 1.822, 16.685], [7.365, 8.091, 13.197], [10.432, 3.587, 13.372], [4.884, 5.121, 20.184]]}, "structure_after_r2SCAN": {"cell_angstrom": [10.5, 10.5, 29.0], "elements": "O O Si O O O O O O O Si O O O Si Si O O Si Si O O Si Si O O Si O Si Si O Si Si Si Si Si O Si Si O Si O Si O O O O O Si O O O O O O Si O O O O O O O Si O O Si O O O O O Hf O O Hf O O O O O Hf Hf Hf O Hf O O O O Hf O O O Hf O O Hf Hf O O O O O O O Hf O O O Hf Hf Hf O O O O O O O O Hf O O O Hf Hf Hf O Hf O Hf O O Hf O O O O Hf Hf Hf O O Ti O O O Ti Ti O Ti O Ti O O O O Lu O Lu Ti O O O O O", "tags": "01011101001011010000100101111100011100000000010100001111011111011111100021121221221111222221221111221121121221112112212122112112122221121122122111111111111111111111111", "positions_angstrom": [[8.918, 8.432, 8.402], [1.881, 9.111, 12.525], [9.775, 1.052, 7.169], [7.951, 10.08, 10.13], [9.725, 8.144, 10.948], [5.798, 0.67, 11.165], [4.837, 8.443, 8.0], [-0.224, 6.494, 14.292], [6.283, 1.078, 8.616], [0.777, 1.049, 6.581], [6.366, 7.465, 11.986], [5.702, 6.305, 5.572], [0.737, 0.41, 11.118], [4.65, 6.801, 9.952], [7.134, 6.383, 6.444], [1.77, 0.21, 12.393], [3.78, 4.45, 5.317], [2.109, 9.531, 5.456], [1.842, 8.138, 6.298], [5.511, 2.351, 7.97], [6.05, 5.927, 12.446], [2.535, 3.349, 7.271], [4.111, 5.93, 5.968], [7.856, 3.797, 10.361], [6.579, 3.515, 7.748], [1.566, 8.091, 15.282], [0.469, 1.487, 9.968], [3.8, 4.759, 11.7], [0.036, 7.635, 15.441], [8.491, 8.546, 10.002], [4.159, 5.885, 7.592], [8.142, 3.76, 7.47], [2.794, 3.078, 8.84], [10.274, 3.998, 11.803], [2.477, 5.276, 10.963], [2.772, 4.484, 19.934], [8.94, 2.442, 6.869], [2.239, 0.499, 6.154], [9.228, 8.556, 6.812], [8.087, 7.658, 6.042], [5.133, 6.892, 8.435], [8.111, 5.044, 6.445], [3.501, 2.99, 6.006], [4.367, 2.756, 9.039], [4.866, 2.257, 6.496], [0.064, 2.867, 10.711], [2.849, 6.98, 5.649], [6.316, 4.309, 10.51], [3.508, 9.333, 8.33], [3.264, 0.193, 7.436], [6.653, 6.576, 7.986], [2.259, 8.384, 7.867], [7.19, 7.655, 10.578], [2.485, 6.953, 11.08], [0.977, 5.178, 11.67], [3.813, 7.943, 10.818], [0.204, 7.961, 6.354], [2.368, 4.47, 9.586], [7.82, 2.181, 10.52], [5.496, 3.201, 12.783], [4.883, 8.219, 11.982], [3.185, 1.005, 12.163], [8.663, 4.085, 8.981], [6.98, 0.85, 10.098], [3.442, 9.282, 9.962], [8.793, 4.571, 11.446], [5.424, 4.541, 11.875], [1.9, 1.84, 9.295], [1.149, 5.082, 20.116], [9.102, 10.183, 6.56], [2.8, 1.732, 5.224], [9.939, 0.973, 8.788], [9.602, 8.209, 23.384], [4.303, 0.206, 20.128], [7.744, 3.029, 20.185], [6.101, 2.961, 23.386], [3.172, 2.963, 19.584], [0.854, 4.255, 23.758], [2.601, 1.486, 21.997], [7.365, 10.058, 15.57], [9.6, 9.461, 21.8], [2.601, 2.96, 23.384], [5.295, 10.488, 15.922], [0.902, 6.322, 18.306], [8.28, 4.359, 15.512], [7.964, 6.619, 17.975], [7.852, 1.816, 23.811], [2.601, 6.737, 21.999], [6.102, 6.736, 21.998], [7.85, 9.504, 23.758], [7.852, 5.624, 22.286], [8.118, 8.177, 19.28], [9.602, 6.739, 21.995], [0.85, 1.814, 23.809], [7.79, 1.552, 18.752], [4.992, 1.829, 16.501], [9.582, 5.384, 18.508], [9.678, 9.432, 19.714], [2.602, 8.21, 23.386], [4.351, 1.814, 23.81], [-0.44, 7.32, 16.972], [6.785, 4.909, 17.88], [9.601, 1.487, 21.998], [2.905, 10.372, 18.021], [1.029, 5.094, 16.511], [4.352, 7.064, 23.81], [4.219, 6.994, 17.598], [6.1, 9.46, 21.802], [9.6, 4.211, 21.804], [5.997, 10.401, 18.051], [6.032, 9.102, 19.55], [9.31, 0.513, 16.147], [6.103, 8.209, 23.385], [4.18, 8.129, 19.551], [0.87, 10.529, 20.166], [4.347, 4.255, 23.759], [7.848, 4.256, 23.76], [5.858, 2.564, 18.718], [6.102, 1.487, 21.999], [2.746, 5.313, 18.374], [7.854, 7.064, 23.811], [4.351, 0.374, 22.286], [2.329, 7.863, 17.778], [0.636, 7.994, 19.586], [2.601, 4.21, 21.8], [4.028, 1.568, 18.453], [6.174, 4.287, 19.729], [0.85, 0.374, 22.283], [6.044, 7.367, 18.312], [4.351, 5.624, 22.286], [4.351, 9.504, 23.759], [7.85, 0.375, 22.285], [6.101, 4.209, 21.802], [4.305, 5.176, 16.39], [2.485, 9.249, 19.636], [0.849, 9.505, 23.756], [7.814, 10.594, 20.185], [7.764, 5.507, 20.176], [2.602, 9.459, 21.801], [9.602, 2.96, 23.386], [-0.369, 4.241, 15.159], [0.85, 5.625, 22.286], [0.85, 7.064, 23.811], [0.845, 10.51, 16.33], [7.781, 8.441, 14.861], [7.51, 7.208, 16.059], [2.568, 2.485, 17.116], [9.661, 2.613, 18.864], [2.703, 4.174, 16.434], [4.922, 1.388, 12.572], [-0.146, 2.243, 15.719], [9.334, 4.031, 19.821], [3.185, 0.235, 15.38], [1.696, 1.613, 15.344], [9.591, 8.949, 14.972], [4.37, 8.603, 16.344], [2.165, 3.387, 14.844], [9.198, 10.516, 18.02], [0.588, 7.507, 12.325], [1.147, 0.93, 13.714], [6.484, 3.549, 16.31], [2.376, 9.408, 16.361], [5.485, 0.523, 13.979], [7.85, 1.886, 16.75], [7.211, 8.161, 13.166], [10.269, 3.594, 13.317], [4.298, 5.212, 20.209]]}, "run_times": ["melt and quench of 2 cells with the learned potential PET-MAD, 64 runs (167 atoms): 2,076 to 5,847 s each on 4 vCPUs (AMD EPYC, Intel Xeon).", "r²SCAN relaxation, 128 runs (167 atoms): 122 to 1,165 s each on 16 vCPUs (AMD EPYC, Intel Xeon).", "HSE06 single point, 4 runs (167 atoms): 754 to 1,381 s each on 16 vCPUs (Intel Xeon)."]}